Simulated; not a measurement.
{"formula": "Ca2IrCu3Ge4", "space_group": "P-4m2", "property": "electric field gradients and quadrupole couplings", "method": {"name": "r²SCAN", "program": "dft", "known_error": "These runs use's own PAW data, which differ from the ground state's."}, "notes": ["The gradients are for atoms at rest. Vzz is the tensor's principal value of largest size. A coupling is the size of eQVzz/h, for the isotope's tabulated quadrupole moment Q (Stone, IAEA, INDC(NDS)-0833, 2021). A site's number counts its element's sites in the structure's order.", "Spin–orbit coupling is left out, which can move the gradients at and beside Ir. In our tests it moved some heavy elements' by next to nothing, and Bi's in Bi₂Se₃ by over half."], "structure": {"cell": {"a": 4.138, "c": 10.171}, "sites": [["Ca", "2g", 0, 0.5, 0.252], ["Ir", "1a", 0, 0, 0], ["Cu", "1b", 0.5, 0.5, 0], ["Cu", "2g", 0, 0.5, 0.6332], ["Ge", "1c", 0.5, 0.5, 0.5], ["Ge", "1d", 0, 0, 0.5], ["Ge", "2g", 0, 0.5, 0.8688]], "relaxed_in": "r²SCAN", "starting_structure": "a calculated one from the Alexandria database"}, "values": {"sites": {"Ca": {"Vzz_1e21_V_per_m2": -0.49, "asymmetry": 0.29, "isotope": "43Ca", "quadrupole_coupling_size_MHz": 0.488, "highest_NQR_line_MHz": 0.104}, "Ir": {"Vzz_1e21_V_per_m2": -7.7, "asymmetry": 0.0, "Vzz_axis": "along c", "isotope": "191Ir", "quadrupole_coupling_size_MHz": 152, "highest_NQR_line_MHz": 75.9}, "Cu1": {"Vzz_1e21_V_per_m2": 3.57, "asymmetry": 0.0, "isotope": "63Cu", "quadrupole_coupling_size_MHz": 19.0, "highest_NQR_line_MHz": 9.48}, "Cu2": {"Vzz_1e21_V_per_m2": -0.63, "asymmetry": 0.16, "isotope": "63Cu", "quadrupole_coupling_size_MHz": 3.34, "highest_NQR_line_MHz": 1.68}, "Ge1": {"Vzz_1e21_V_per_m2": -10.9, "asymmetry": 0.0, "isotope": "73Ge", "quadrupole_coupling_size_MHz": 51.5, "highest_NQR_line_MHz": 8.59}, "Ge2": {"Vzz_1e21_V_per_m2": -11.1, "asymmetry": 0.0, "isotope": "73Ge", "quadrupole_coupling_size_MHz": 52.6, "highest_NQR_line_MHz": 8.77}, "Ge3": {"Vzz_1e21_V_per_m2": 4.92, "asymmetry": 0.4, "isotope": "73Ge", "quadrupole_coupling_size_MHz": 23.3, "highest_NQR_line_MHz": 3.84}}}, "ground_state": {"method": "r²SCAN", "program": "dft", "energy_above_hull_meV_per_atom": 63, "magnetic_order": "none"}, "notes_on_the_results": {"notes": ["By Löwdin's projections in the DFT code, Ir's d orbitals hold 8.13 electrons, and dxy + dx²−y² − (dxz + dyz)/2 − dz² is −0.14, with z along the axis of Vzz. These counts move charge from anions to cations, so they compare only between sites with like neighbours, and to about 0.03 electron. A positive imbalance makes Vzz more positive, but uneven p orbitals, which aren't counted, often outweigh it.", "The gradient at Ir is less sure than the known error says.", "At Ca, Cu1, Cu2, Ge1, Ge2 and Ge3, a coarser mesh of k-points may change the gradient by up to a quarter, or by 0.04 × 10²¹ V/m² where it is small."]}, "run_times": {"this_property": ["r²SCAN single point with electric field gradients (10 atoms, 2,250 k-points): 3.9 min on 4 vCPUs (Intel Xeon).", "r²SCAN single point with electric field gradients on a coarser k-mesh as a check (10 atoms, 1,024 k-points): 46 s on 4 vCPUs (Intel Xeon).", "r²SCAN single point (10 atoms, 486 k-points): 51 s on 4 vCPUs (AMD EPYC).", "Together these used 22 vCPU-minutes."]}}